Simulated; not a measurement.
{"formula": "CaCrO4", "space_group": "I4_1/amd", "property": "point defect", "of": {"defect": "Cr vacancy"}, "method": {"name": "r²SCAN supercell at one k-point, searched from several starting structures in PBEsol, corrected for its size, and set against HSE06's band edges", "program": "VASP 6.6.1, with our DFT code for the band edges and the permittivity, and pydefect 0.10.1 for the correction"}, "notes": ["Charges from +2 to −6 were calculated, in a supercell of 48 atoms whose images lie 9.6 Å apart. There, at one mean-value k-point, away from Γ, VASP relaxed 62 defect structures with PBEsol, and then, with r²SCAN, the best at each charge that the defect held. A relaxation stops, often at its first step in the second functional, once it is predicted to gain under 4 meV more in the first or 8 meV in the second, and that gain is counted. One that runs out of steps may have up to 50 meV left. The size correction (after Kumagai and Oba) uses a static permittivity of 7.0 to 9.9 by axis.", "At a charge of −4 or above, the vacancy's holes can bond the anions around it in many ways. So further starting structures brought those anions together, or moved one towards the empty site. The most promising new structures, if any, were also relaxed in r²SCAN, and count where it finds them clearly lower. A still lower one isn't ruled out.", "O₂ is taken as no richer than at 1000 K and 1 bar, and all else is at 0 K.", "The remaining notes are on the crystal's structure and ground state.", "In a chromate or an alkali metal's vanadate, the gap in r²SCAN can be too wide, as four were by 15 to 23% in our tests."], "caution": "Some of these results are doubtful; see the notes after them.", "structure": {"origin_choice": 2, "cell": {"a": 7.23, "c": 6.254}, "sites": [["Ca", "4a", 0, 0.75, 0.125], ["Cr", "4b", 0, 0.25, 0.375], ["O", "16h", 0, 0.0702, 0.2154]], "relaxed_in": "r²SCAN", "starting_structure": "a measured one from the Crystallography Open Database"}, "values": {"host_band_gap_eV": 3.69, "stable_charges": [2, 1, 0], "transition_levels": [{"charges": "+2/+1", "above_valence_band_eV": 0.63, "below_conduction_band_eV": 3.06}, {"charges": "+1/0", "above_valence_band_eV": 2.87, "below_conduction_band_eV": 0.83}], "formation_energy_with_fermi_level_at_valence_band_top_eV": {"+2": 2.13, "+1": 2.77, "0": 5.63, "-1": 9.43, "-2": 13.15}, "formation_energy_with_fermi_level_in_mid_gap_eV": 4.61, "growth_for_these_energies": {"favours_the_defect": "most", "chemical_potentials_from_elements_at_0_K_eV": {"Cr": -5.44}, "in_equilibrium_with": ["O₂ gas at 1000 K and 1 bar", "solid CaO from the Materials Project"]}, "opposite_growth": {"chemical_potentials_from_elements_at_0_K_eV": {"Cr": -3.91}, "in_equilibrium_with": ["solid CaCr₂O₄ from the Materials Project"], "adds_to_formation_energy_eV": 1.53}, "unpaired_electrons": {"+2": 0, "+1": 1, "0": 0}, "capture_of_a_carrier": {"charge_before": 0, "captures": "hole", "zero_phonon_line_eV": 2.87, "relaxation_energy_eV": 1.73, "mean_phonon_energy_meV": null, "huang_rhys_factor": null, "classical_barrier_to_nonradiative_capture_eV": null, "emission_peak_if_radiative_eV": 1.13, "emission_width_at_300_K_eV": 0.81}}, "ground_state": {"method": "r²SCAN", "program": "our DFT code", "energy_above_hull_meV_per_atom": 0, "magnetic_order": "none"}, "notes_on_the_results": {"notes": ["Aligned by the mean electrostatic potential, HSE06's valence-band top lies 0.67 eV below r²SCAN's, and its conduction-band bottom 0.45 eV above r²SCAN's, whose gap is 2.58 eV with the supercell's settings. Unless it is said below, a deep level stays put while those edges move, so its depth changes by that edge's shift.", "No negative state was found to be stable in the gap (though the crossing (0/−1) lies only 0.10 eV inside the conduction band).", "At a charge of 0, one O atom nearby moves 1.5 Å, into the empty site, and then has 2 O at 1.41 to 1.51 Å, while one other O atom moves 1.5 Å towards the site, and 4 atoms have between them formed 3 O–O bonds of 1.40 to 1.51 Å. At a charge of +1, with one unpaired electron and 97% of the atoms' spin on four O, one O atom nearby moves 2.4 Å, into the empty site, and then has 1 O at 1.29 Å, while one other O atom moves 1.4 Å, and 4 atoms have between them formed 2 O–O bonds of 1.29 Å. At a charge of +2, one O atom nearby moves 2.5 Å, into the empty site, and then has 1 O at 1.23 Å, while one other O atom moves 1.3 Å, and 4 atoms have between them formed 2 O–O bonds of 1.23 Å.", "At a charge of −2 it or the atoms near it can rearrange, but the best such structure that was found misses being stable by 0.13 eV where it comes nearest: its 4 nearest O (at first 1.64 Å away) move about 0.05 Å inwards, and 4 atoms have between them formed 2 O–O bonds of 1.43 Å.", "At a charge of 0 the defect can capture a hole from the valence-band top, which frees 2.87 eV. The atoms then rearrange, by 11.4 amu^½ Å in mass-weighted distance, and give 1.73 eV to phonons, so the emission peaks at 1.13 eV. Of that relaxation, 0.40 eV is the correction for the cell's size, mostly for the ions' polarisation beyond it. The motion and its forces are only those within the cell. An atom moves by 1.5 Å or more, so that distance is too long if a like site lies nearer. By the forces that set off that motion, the phonons' mean energy is 51 meV, and so the Huang–Rhys factor is 34. That makes the band 0.70 eV wide at half its height in the cold, and 0.81 eV at 300 K. The two states' parabolas cross 0.18 eV up, which is the classical barrier to capture without light. Any error in HSE06's gap passes into these energies. One pair of parabolas doesn't describe so long a move, so the phonons' energy, the Huang–Rhys factor and the barrier can't be trusted. The hole is taken from its band's edge, though by this method it first traps itself in this crystal, by 0.40 eV, which would lower the zero-phonon line by as much. In our tests in GaN, this method's emission peaks were 0.15 to 0.9 eV too low.", "With the Fermi level at the valence-band top, the formation energy is 18.26 eV at a charge of −3, 23.12 eV at −4, 28.80 eV at −5 and 35.39 eV at −6. By these runs those charges are never stable, and in a larger cell the defect may not keep them.", "The level (+2/+1) lies inside r²SCAN's own valence band, and would leave the gap if it moved with that edge to HSE06's. Only the nearest neighbours are listed, so longer bonds may be left out. In such a compound of Cr, HSE06's gap may be too wide as well as too narrow, and the levels' depths err with it. The edges' error also passes into the formation energies of charged states, and of those with a shallow or localised carrier."], "on_the_method": {"known_error": "This sort of defect wasn't checked systematically, but donors' levels deeper than 0.1 eV were 0.4 eV from measured ones on average, and anion vacancies' 0.6 eV; formation energies were 0.5 eV off for Schottky and Frenkel pairs, nearly all in halides, and a like calculation of neutral oxygen vacancies was 0.8 eV off."}}, "run_times": {"this_property": ["Our DFT code, r²SCAN single point (12 atoms, 4×4×4 k-mesh): 8 s on 4 vCPUs (Intel Xeon Platinum 8488C).", "Our DFT code, HSE06 single point (12 atoms, 4×4×4 k-mesh): 18 s on 16 vCPUs (Intel Xeon).", "Our DFT code, r²SCAN single point with band energies (12 atoms, 5×5×5 k-mesh, bands at 4 k-points): 8 s on 4 vCPUs (Intel Xeon).", "Our DFT code, r²SCAN DFPT Γ-point phonons, permittivity and Born charges with their ground state (12 atoms, 5×5×5 k-mesh, further k-points of its own for the field's response): 21 s on 16 vCPUs (AMD EPYC).", "pydefect, finite-size charge corrections, 66 runs: 1 to 4 s each on 4 vCPUs, summing to 2.4 min.", "Its runs, timed or not, include those on the perfect crystal, and any on an element, but not those behind its hull of competing phases."]}}